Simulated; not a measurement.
{"formula": "Ca2Pd3AgAs4", "space_group": "P-4m2", "property": "plasma frequency and Fermi velocity", "method": {"name": "r²SCAN", "program": "The DFT code and BoltzTraP2 26.3.1", "known_error": "In our tests on 28 metals, its plasma frequencies missed the measured ones by 13% in the median and were mostly too high, most of all in the magnets Fe and FeSn, at 1.7 and 2.6 times the measured."}, "notes": ["BoltzTraP2 interpolated the bands from 252 irreducible k-points. The sums over the Fermi surface are at 300 K, without spin–orbit coupling. The plasma frequency is Drude's, unscreened. All electrons are taken to have one mean free path λ, which isn't calculated. Correlations that make electrons heavier are left out."], "values": {"plasma_frequency_eV": 3.84, "rms_fermi_velocity_1e5_m_per_s": 6.42, "resistivity_times_mean_free_path_1e-16_ohm_m2": 22.4, "lowest_plasma_frequency_eV": 2.69, "highest_plasma_frequency_eV": 4.3, "resistivity_times_mean_free_path_along_best_axis_1e-16_ohm_m2": 17.7, "resistivity_times_mean_free_path_along_worst_axis_1e-16_ohm_m2": 47.3}, "structure": {"cell": {"a": 4.351, "c": 10.352}, "sites": [["Ca", "2g", 0, 0.5, 0.2515], ["Pd", "1a", 0, 0, 0], ["Pd", "2g", 0, 0.5, 0.6213], ["Ag", "1b", 0.5, 0.5, 0], ["As", "1c", 0.5, 0.5, 0.5], ["As", "1d", 0, 0, 0.5], ["As", "2g", 0, 0.5, 0.8569]], "relaxed_in": "r²SCAN", "starting_structure": "a calculated one from the Alexandria database"}, "ground_state": {"method": "r²SCAN", "program": "dft", "energy_above_hull_meV_per_atom": 59, "magnetic_order": "none"}, "notes_on_the_results": {"notes": ["The plasma frequency is 4.30 eV in the ab plane and 2.69 along c, with a root mean square of 3.84. On their own k-mesh, these sums have 0.27 states per eV and atom at the Fermi level.", "The resistivity times λ is 17.7 × 10⁻¹⁶ Ω m² in the ab plane and 47.3 along c, with a harmonic mean of 22.4."]}, "run_times": {"this_property": ["r²SCAN single point with band energies (10 atoms, 256 k-points, bands at 50 k-points): 26 s on 4 vCPUs (AMD EPYC).", "r²SCAN single point with band energies, 4 runs (10 atoms, 256 k-points): from 18 s (bands at 115 k-points) to 33 s (bands at 320 k-points) on 16 vCPUs (AMD EPYC), summing to 1.7 min.", "BoltzTraP2, band interpolation and Boltzmann transport, 3 runs (10 atoms, 5 bands): from 4 s (115 irreducible k-points) to 7 s (252 irreducible k-points) on 4 vCPUs (AMD EPYC), summing to 18 s.", "Together these used 31 vCPU-minutes."]}}